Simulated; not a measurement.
{"material": "amorphous As₅₀Te₅₀", "nominal_atomic_percent": {"As": 50.0, "Te": 50.0}, "how_its_cells_were_made": "A learned potential (a NEP) cooled 6 melts of about 100 atoms (starting temperature 1200 K) at 0.7 K/ps, under 0.3 GPa, and another, PET-MAD, annealed them. VASP, in r²SCAN+rVV10 without spin, then relaxed each glass's atoms and volume at 0 K. The melts were cooled under a load, which was chosen to bring six trial glasses near their measured densities. So fast a quench leaves more disorder than a real glass has, and the composition may really crystallise or unmix.", "cell": "Number 5 of 6. One cell's values scatter about the glass's.", "atoms_in_the_cell": {"As": 50, "Te": 50}, "structure": {"method": "A learned potential's quench, last relaxed in r²SCAN+rVV10 by our DFT code.", "cubic_cell_side_angstrom": 14.599, "positions_angstrom": {"As": [[2.29, 2.27, 12.82], [12.0, 2.8, 8.69], [2.08, 7.97, 1.64], [4.78, 1.18, 3.83], [9.31, 11.9, 13.46], [6.63, 0.83, 5.45], [11.25, 14.12, 10.74], [8.57, 5.15, 8.9], [12.82, 9.89, 8.89], [1.12, 10.38, 10.39], [4.94, 5.37, 14.38], [7.25, 11.53, 1.98], [1.17, 8.44, 7.33], [10.22, 0.72, 14.26], [7.21, 10.85, 14.16], [9.55, 10.88, 11.19], [4.35, 1.97, 14.2], [13.63, 10.73, 2.33], [11.02, 5.12, 8.35], [1.94, 0.76, 1.84], [3.05, 7.1, 9.98], [2.73, 10.98, 12.21], [12.08, 4.58, 5.5], [11.94, 9.05, 1.58], [12.69, 4.16, 1.71], [10.17, 6.53, 3.07], [14.0, 6.13, 2.42], [5.56, 7.17, 1.41], [2.62, 4.43, 11.72], [3.62, 14.07, 10.19], [10.69, 12.22, 8.17], [2.77, 6.15, 13.5], [12.56, 2.28, 6.3], [9.66, 10.63, 6.53], [4.11, 7.77, 12.12], [13.95, 7.66, 8.93], [5.98, 6.13, 12.25], [0.29, 0.9, 3.76], [0.05, 0.6, 0.21], [4.97, 4.31, 10.86], [7.37, 12.92, 9.27], [3.76, 6.89, 3.16], [2.86, 9.32, 8.9], [12.35, 7.61, 3.57], [4.71, 12.44, 6.58], [12.62, 13.27, 7.06], [9.03, 13.91, 7.51], [8.74, 3.63, 5.28], [10.85, 4.15, 3.44], [8.35, 1.64, 3.85]], "Te": [[9.6, 1.15, 9.34], [1.03, 13.1, 4.55], [3.46, 3.08, 5.19], [2.72, 12.86, 2.24], [11.16, 11.03, 4.38], [2.18, 12.67, 8.44], [2.38, 1.74, 9.46], [1.8, 13.45, 12.45], [6.49, 9.32, 5.37], [13.51, 14.31, 9.33], [0.5, 3.23, 14.58], [8.94, 4.06, 11.35], [0.45, 11.45, 0.19], [0.88, 9.34, 3.57], [10.92, 8.56, 7.54], [11.3, 5.64, 10.95], [4.9, 6.74, 8.03], [5.04, 11.33, 11.04], [12.07, 1.35, 12.45], [3.89, 10.32, 5.13], [7.44, 3.14, 7.61], [6.09, 10.73, 8.15], [2.03, 0.47, 6.89], [9.25, 3.08, 0.15], [2.86, 4.43, 2.81], [6.23, 2.86, 2.4], [14.0, 11.0, 6.75], [14.43, 4.19, 8.53], [9.66, 12.55, 2.57], [12.85, 0.38, 2.13], [11.29, 5.36, 14.41], [7.01, 5.19, 4.04], [10.73, 0.72, 5.25], [4.34, 13.85, 14.21], [8.93, 7.07, 5.36], [13.98, 4.48, 11.22], [6.93, 12.83, 5.12], [14.55, 4.68, 4.62], [0.4, 8.0, 11.32], [13.18, 11.81, 12.66], [2.58, 6.23, 6.66], [8.43, 14.19, 12.59], [11.7, 9.58, 12.0], [5.66, 0.11, 8.57], [8.24, 8.59, 11.41], [13.25, 7.61, 14.43], [5.84, 2.12, 12.02], [4.21, 9.38, 0.86], [6.72, 14.07, 1.47], [8.34, 8.49, 14.16]]}}, "density": {"method": "The volume that VASP's r²SCAN+rVV10 gave after the learned potential's quench.", "known_error": "It was about 4% under the measured density in 32 chalcogenide glasses and films.", "g_per_cm3": 5.4}, "thermal_conductivity": {"method": "Calculated by the harmonic theory of Allen and Feldman, in r²SCAN+rVV10 without spin, by our plane-wave PAW DFT code. That relaxed the cell's atoms again at its volume, to 0.003 eV/Å, and found its force constants by perturbation theory, at 300 eV and Γ. They were interpolated to 4×4×4 wavevectors. The long-ranged forces of the Born charges are left out in this cell, where the filled and empty levels at that k-point, which may be a defect's, lie within 0.5 eV, and the levels there are smeared by 0.05 eV. A mode's diffusivity sums its couplings to the others by the heat flux, and we gave that sum's delta function a Gaussian's standard deviation of 0.32 meV, which is four spacings of the lower half of the modes. The modes have Bose–Einstein statistics, and the structure is frozen at every temperature. Anharmonicity, the long free paths of sound waves, any electrons' heat and a film's interfaces are left out.", "known_error": "It usually reads low, and it failed its check on changes. For about 35 chalcogenide glasses and films at room temperature, it gave a median of about 0.75 of the measured value, and 0.6 to 1.15 for eight in ten. Most bulk selenides read about 0.7, as did Ge₂Sb₂Te₅, the best-measured film, while one laboratory's films and two Te-rich glasses mostly read high. It followed the changes among bulk Ge–Ga–Se glasses, but among like tellurides it did worse than assuming none. Other temperatures are unchecked, and many such glasses soften or crystallise below 600 K.", "at_300_k_w_per_m_k": 0.136, "along_x_y_and_z_at_300_k_w_per_m_k": [0.131, 0.137, 0.138], "by_temperature_w_per_m_k": {"100 K": 0.127, "150 K": 0.132, "200 K": 0.134, "250 K": 0.135, "300 K": 0.136, "400 K": 0.136, "500 K": 0.136, "600 K": 0.137}}, "run_times": ["r²SCAN+rVV10 relaxation, perturbation theory and Allen–Feldman sums in our DFT code (100 atoms): 1,095 s on 16 vCPUs (AMD EPYC)."]}